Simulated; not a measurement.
{"material": "amorphous SiO₂/largely crystalline HfO₂ with an oxide layer of 75% Pr and 25% Sr", "family": "dipole layers between amorphous silica and largely crystalline hafnia", "design": {"dopant": "Sr", "codopant": "Pr", "share": 75}, "added_cations_1e14_per_cm2": {"Pr": 5.44, "Sr": 1.81}, "method": "Learned potentials made this structure. NEP89 quenched the two films, and PET-MAD relaxed them, and then, with every mass set to 25 u, melted the middle of the stack at 5000 K, held it at 3200 K for 4.5 ps, cooled it to 1400 K in 9 ps and then to 100 K, and relaxed it. r²SCAN in our DFT code at 500 eV (PAW, Γ point, dipole correction) then relaxed it for up to 12 steps, towards 0.12 eV/Å. Atoms tagged 0 stayed where the potentials put them, and those tagged 2 moved as one body. The undoped stacks' and crystalline oxides' values were calculated beforehand in our DFT code, with the same PAW files. A threshold shift is the vacuum step of a blank, which is the same stack with a layer of HfO₂, less this stack's. The learned potential is poor for open 4f shells, so it melted La in place of Pr, and only the DFT relaxation tells the two apart. There Pr is trivalent, with its 4f electrons held in the core, so their levels are left out of the gap.", "check_against_measurements": "This method missed its check: for six elements, differences between mean shifts were 0.32 V off, where 0.25 was allowed and predicting no change gives 0.44. That supports a large change's direction, and not its size. The other quantities are unchecked. No measured shift was compared for Pr. Measured with Sr alone, in other stacks: the most negative of five caps of unknown dose (Kirsch et al., Applied Physics Letters, 2008), whose shifts were 0.25 to 0.6 V in size (Sivasubramani et al., VLSI Symposium 2007).", "limits": "There is no silicon channel, gate metal or fixed charge, and the layer was put at the interface by hand. The potentials have no explicit long-range electrostatics. PET-MAD's energies favour large dipoles more than r²SCAN's do, so it probably exaggerates differences between layers. The slab's free faces can set its gap. The melt's height is fixed by an assumed volume for each oxide, which the added thickness mostly repeats.", "note": "This is one small glass. Its step scatters from glass to glass by 0.6 to 1.2 V, depending on the layer, so only the mean of many is a prediction. A state's shares are as our DFT code divides it among the atoms, and another division would give other shares.", "caution": "Some of these results are doubtful; see the notes after them.", "zero_of_the_shifts": "The blank only adds HfO₂ to HfO₂, which should shift nothing, yet its vacuum step lies 0.26 ± 0.05 V from that of the stack with no layer, for an unknown cause. So the zero of these shifts is unsure by about that much, and those from the blank were mostly more negative than the measured ones.", "threshold_shift_of_all_cells_V": {"mean": -0.801, "standard_error": 0.067, "cells": 128, "mean_from_the_stack_with_no_layer": -0.536}, "r2SCAN": {"vacuum_step_hafnia_less_silica_eV": 0.413, "slab_gap_eV": 3.41, "highest_filled_state_shares": {"O": 0.96, "Si": 0.0, "Hf": 0.04, "Sr": 0.0, "Pr": 0.0}, "lowest_empty_state_shares": {"O": 0.64, "Si": 0.11, "Hf": 0.08, "Sr": 0.06, "Pr": 0.1}, "threshold_shift_V": -1.828, "largest_force_left_eV_per_angstrom": 0.105, "dopants": {"Pr": {"effective_coordination_number": 5.45, "oxygen_bond_angstrom": 2.418, "share_of_its_oxygens_on_Si": 0.37, "share_of_its_oxygens_on_Hf": 0.7}, "Sr": {"effective_coordination_number": 4.98, "oxygen_bond_angstrom": 2.524, "share_of_its_oxygens_on_Si": 0.8, "share_of_its_oxygens_on_Hf": 0.2}}, "Si_O_Si_bridges": 42, "oxygens_on_one_Si": 12, "O_O_bonds": 0}, "structure_from_the_learned_potentials": {"cell_angstrom": [10.5, 10.5, 29.0], "elements": "O O O O O Si Si O Si Si Si O Si Si O O O Si O Si Si O O Si Si Si O O O O O Si O O O O O O O O Si O O O Si O O O O O O O O Si O O O Si Si O Si Si Si O Si O Si O O O O O Hf O O O Hf O Hf O O O O O O O Hf O O O Hf Hf O O O O Hf O O O O O O Hf Hf O Hf O Hf O O Hf O O Hf Hf O O Hf O Hf O Hf O Hf O Hf O O Hf O Hf O O Hf O O O O O O O Hf Hf O Sr Pr O O O Pr O O O O Sr Pr O O Pr Pr Pr O", "tags": "1010110000001111001011010011000100110011101000010101110010110100101101102112222212121122122122212121111111122221112221122112111222121212212112111111111111111111111", "positions_angstrom": [[2.473, 6.667, 12.626], [6.463, 9.793, 5.088], [8.731, 7.258, 10.922], [7.145, 3.904, 5.469], [4.62, 1.788, 14.176], [9.33, 0.833, 8.852], [5.062, 9.721, 5.926], [4.737, 3.018, 6.012], [2.286, 0.317, 6.006], [1.471, 7.931, 7.275], [6.609, 5.971, 8.361], [3.157, 4.156, 7.742], [1.767, 5.421, 11.912], [9.197, 5.707, 11.221], [1.184, 8.133, 8.875], [6.323, 7.708, 11.93], [5.326, 6.929, 7.987], [5.747, 4.28, 6.204], [2.268, 4.078, 12.654], [3.699, 2.698, 7.202], [0.796, 9.185, 10.067], [5.085, 3.327, 10.802], [3.79, 0.089, 5.37], [7.558, 4.91, 13.611], [8.681, 3.822, 6.037], [6.807, 9.943, 8.355], [10.007, 10.11, 9.64], [4.133, 9.012, 11.677], [4.597, 8.189, 5.816], [6.177, 4.528, 7.755], [0.676, 4.201, 8.381], [4.116, 2.32, 10.007], [8.748, 3.639, 7.657], [8.982, 10.395, 5.149], [0.135, 5.615, 11.946], [6.652, 6.205, 9.948], [1.889, 9.407, 6.717], [8.011, 6.479, 7.64], [9.723, 2.245, 9.609], [7.672, 0.733, 8.879], [2.149, 4.185, 9.067], [4.516, 2.015, 8.421], [2.385, 10.48, 12.944], [9.978, 0.842, 7.365], [9.97, 1.032, 5.749], [5.452, 10.163, 7.465], [8.366, 7.775, 5.326], [2.536, 2.819, 9.878], [2.732, 6.909, 7.022], [2.104, 10.163, 10.258], [0.962, 0.732, 5.142], [0.506, 8.565, 11.501], [4.095, 1.036, 11.032], [3.132, 10.291, 11.503], [9.45, 2.54, 5.39], [2.49, 1.681, 6.879], [6.337, 10.338, 12.408], [7.912, 9.303, 5.667], [5.513, 9.001, 12.557], [6.791, 8.888, 9.624], [9.066, 6.73, 6.381], [7.204, 7.649, 10.574], [4.341, 6.862, 6.677], [4.889, 5.607, 5.772], [6.22, 8.494, 15.317], [9.337, 5.275, 5.699], [9.728, 3.716, 8.901], [1.971, 8.531, 15.959], [0.046, 7.358, 6.711], [2.276, 5.332, 10.259], [9.221, 4.894, 9.844], [7.828, 9.237, 7.301], [9.571, 9.383, 22.372], [9.284, 7.759, 17.939], [8.198, 5.143, 17.276], [0.184, 0.633, 22.093], [6.902, 7.633, 23.463], [5.751, 2.383, 23.902], [4.312, 2.381, 22.383], [2.943, 9.375, 23.845], [9.505, 2.196, 20.176], [0.499, 5.884, 23.908], [4.334, 0.703, 17.762], [5.752, 5.886, 23.902], [5.927, 4.856, 13.438], [7.334, 1.34, 15.68], [6.903, 4.134, 23.468], [2.942, 5.878, 23.856], [9.232, 0.074, 17.595], [0.184, 4.131, 22.096], [9.568, 2.383, 22.375], [2.941, 7.504, 19.818], [2.906, 0.632, 21.897], [5.431, 4.131, 22.086], [2.943, 2.374, 23.861], [9.784, 2.886, 16.811], [9.57, 5.883, 22.371], [4.27, 2.454, 20.28], [0.499, 2.38, 23.912], [9.853, 8.602, 15.622], [2.202, 2.485, 15.453], [6.463, 0.297, 19.319], [2.076, 5.759, 18.826], [7.72, 3.164, 16.292], [8.979, 6.674, 16.179], [3.63, 5.785, 16.129], [0.342, 9.185, 17.351], [5.433, 7.629, 22.077], [4.314, 5.879, 22.382], [2.909, 7.619, 21.897], [8.19, 2.387, 23.84], [8.422, 7.706, 19.731], [1.488, 3.17, 18.775], [4.149, 5.853, 20.252], [1.651, 7.628, 23.482], [1.65, 4.128, 23.488], [8.159, 4.133, 21.883], [10.118, 0.493, 14.273], [8.73, 10.472, 15.491], [8.159, 0.637, 21.883], [6.9, 0.634, 23.466], [6.595, 7.855, 18.983], [5.364, 2.093, 18.689], [8.19, 9.384, 23.833], [3.055, 4.118, 19.714], [5.915, 3.935, 16.17], [8.428, 0.724, 19.47], [2.907, 4.121, 21.904], [0.5, 9.381, 23.909], [4.316, 9.38, 22.374], [4.353, 3.824, 18.22], [1.652, 0.629, 23.484], [6.718, 7.139, 16.024], [0.187, 7.634, 22.088], [1.107, 2.261, 17.06], [5.751, 9.383, 23.896], [8.191, 5.887, 23.835], [5.463, 9.38, 16.439], [8.161, 7.631, 21.88], [9.246, 9.475, 20.166], [3.989, 7.656, 18.054], [5.429, 0.633, 22.081], [2.176, 6.739, 16.982], [5.232, 9.331, 18.535], [7.493, 9.194, 14.65], [4.717, 5.678, 11.491], [9.618, 4.157, 19.043], [8.435, 6.043, 14.342], [0.42, 6.098, 16.252], [1.439, 8.212, 18.656], [0.96, 8.424, 13.647], [7.982, 3.453, 14.21], [4.095, 9.171, 20.169], [1.46, 0.357, 17.161], [5.09, 8.531, 14.078], [0.994, 2.045, 13.167], [3.972, 4.019, 14.761], [9.374, 6.041, 20.234], [8.07, 4.921, 12.053], [6.232, 2.034, 12.748], [3.564, 0.189, 15.569], [5.613, 5.798, 17.643], [7.367, 2.575, 18.383]]}, "structure_after_r2SCAN": {"cell_angstrom": [10.5, 10.5, 29.0], "elements": "O O O O O Si Si O Si Si Si O Si Si O O O Si O Si Si O O Si Si Si O O O O O Si O O O O O O O O Si O O O Si O O O O O O O O Si O O O Si Si O Si Si Si O Si O Si O O O O O Hf O O O Hf O Hf O O O O O O O Hf O O O Hf Hf O O O O Hf O O O O O O Hf Hf O Hf O Hf O O Hf O O Hf Hf O O Hf O Hf O Hf O Hf O Hf O O Hf O Hf O O Hf O O O O O O O Hf Hf O Sr Pr O O O Pr O O O O Sr Pr O O Pr Pr Pr O", "tags": "1010110000001111001011010011000100110011101000010101110010110100101101102112222212121122122122212121111111122221112221122112111222121212212112111111111111111111111", "positions_angstrom": [[2.384, 6.781, 12.558], [6.463, 9.793, 5.088], [8.72, 7.264, 10.881], [7.145, 3.904, 5.469], [4.52, 1.792, 14.106], [9.313, 0.845, 8.844], [5.062, 9.721, 5.926], [4.737, 3.018, 6.012], [2.286, 0.317, 6.006], [1.471, 7.931, 7.275], [6.609, 5.971, 8.361], [3.157, 4.156, 7.742], [1.738, 5.493, 11.887], [9.17, 5.712, 11.18], [1.178, 8.135, 8.856], [6.306, 7.735, 11.906], [5.326, 6.929, 7.987], [5.747, 4.28, 6.204], [2.331, 4.182, 12.624], [3.699, 2.698, 7.202], [0.754, 9.184, 10.033], [5.085, 3.341, 10.784], [3.79, 0.089, 5.37], [7.472, 4.952, 13.488], [8.681, 3.822, 6.037], [6.807, 9.943, 8.355], [9.96, 10.1, 9.602], [4.136, 9.037, 11.522], [4.597, 8.189, 5.816], [6.177, 4.528, 7.755], [0.676, 4.201, 8.381], [4.106, 2.34, 10.007], [8.748, 3.639, 7.657], [8.982, 10.395, 5.149], [0.097, 5.539, 11.907], [6.633, 6.214, 9.939], [1.889, 9.407, 6.717], [8.011, 6.479, 7.64], [9.708, 2.254, 9.606], [7.66, 0.754, 8.839], [2.147, 4.21, 9.062], [4.516, 2.015, 8.421], [2.364, 10.446, 12.892], [9.978, 0.842, 7.365], [9.97, 1.032, 5.749], [5.452, 10.163, 7.465], [8.366, 7.775, 5.326], [2.527, 2.848, 9.872], [2.732, 6.909, 7.022], [2.041, 10.185, 10.22], [0.962, 0.732, 5.142], [0.426, 8.531, 11.42], [4.027, 1.063, 11.014], [3.098, 10.289, 11.44], [9.45, 2.54, 5.39], [2.49, 1.681, 6.879], [6.338, 10.39, 12.248], [7.912, 9.303, 5.667], [5.494, 9.074, 12.443], [6.788, 8.888, 9.605], [9.066, 6.73, 6.381], [7.192, 7.653, 10.563], [4.341, 6.862, 6.677], [4.889, 5.607, 5.772], [6.135, 8.568, 15.185], [9.337, 5.275, 5.699], [9.728, 3.724, 8.896], [1.912, 8.631, 15.809], [0.046, 7.358, 6.711], [2.255, 5.376, 10.224], [9.208, 4.925, 9.788], [7.828, 9.237, 7.301], [9.464, 9.431, 22.155], [9.168, 7.833, 17.748], [8.121, 5.198, 17.132], [0.077, 0.681, 21.876], [6.796, 7.681, 23.246], [5.644, 2.431, 23.686], [4.205, 2.429, 22.166], [2.836, 9.422, 23.628], [9.404, 2.216, 19.984], [0.392, 5.931, 23.691], [4.205, 0.772, 17.602], [5.645, 5.934, 23.686], [5.843, 4.85, 13.338], [7.292, 1.413, 15.403], [6.796, 4.182, 23.251], [2.835, 5.926, 23.639], [9.114, 0.132, 17.394], [0.078, 4.179, 21.879], [9.461, 2.431, 22.158], [2.846, 7.562, 19.617], [2.799, 0.679, 21.68], [5.325, 4.179, 21.87], [2.836, 2.422, 23.644], [9.731, 2.947, 16.639], [9.463, 5.931, 22.154], [4.196, 2.532, 20.06], [0.392, 2.428, 23.695], [9.772, 8.659, 15.455], [2.132, 2.535, 15.338], [6.349, 0.367, 19.126], [2.003, 5.817, 18.599], [7.666, 3.208, 16.158], [8.888, 6.722, 16.03], [3.573, 5.873, 15.962], [0.233, 9.239, 17.203], [5.326, 7.677, 21.86], [4.207, 5.927, 22.165], [2.802, 7.667, 21.68], [8.083, 2.435, 23.623], [8.311, 7.748, 19.542], [1.343, 3.269, 18.644], [4.069, 5.902, 20.012], [1.544, 7.676, 23.265], [1.543, 4.176, 23.271], [8.052, 4.181, 21.666], [10.106, 0.468, 14.056], [8.678, 10.527, 15.294], [8.052, 0.685, 21.666], [6.793, 0.682, 23.249], [6.479, 7.882, 18.799], [5.262, 2.161, 18.468], [8.083, 9.432, 23.616], [2.966, 4.176, 19.51], [5.873, 3.975, 16.033], [8.316, 0.762, 19.296], [2.8, 4.169, 21.687], [0.393, 9.429, 23.693], [4.209, 9.427, 22.157], [4.207, 3.862, 17.968], [1.545, 0.677, 23.267], [6.598, 7.195, 15.871], [0.08, 7.682, 21.871], [1.037, 2.323, 16.942], [5.645, 9.431, 23.679], [8.084, 5.935, 23.618], [5.402, 9.484, 16.295], [8.054, 7.679, 21.664], [9.154, 9.514, 19.949], [3.889, 7.74, 17.848], [5.323, 0.681, 21.864], [2.102, 6.806, 16.787], [5.147, 9.386, 18.378], [7.42, 9.24, 14.509], [4.656, 5.728, 11.462], [9.516, 4.18, 18.888], [8.321, 6.123, 14.182], [0.338, 6.198, 16.038], [1.326, 8.246, 18.478], [0.865, 8.552, 13.596], [7.942, 3.511, 14.072], [3.986, 9.225, 19.977], [1.341, 0.417, 17.013], [5.0, 8.646, 13.954], [1.042, 2.108, 13.1], [3.916, 4.019, 14.703], [9.273, 6.094, 20.022], [7.994, 4.933, 11.936], [6.217, 2.076, 12.779], [3.444, 0.191, 15.466], [5.491, 5.881, 17.494], [7.301, 2.612, 18.191]]}, "notes_on_the_results": {"known_limit": "Where our DFT code holds a lanthanide's 4f shell in the core, it uses pslibrary's PAW files with an added f projector. That projector was set by agreement with VASP, so a repeat in VASP isn't wholly independent. "}, "run_times": ["melt and quench of 2 cells with the learned potential PET-MAD, 64 runs (163 atoms): 2,326 to 5,967 s each on 4 vCPUs (AMD EPYC, Intel Xeon).", "r²SCAN relaxation in our DFT code, 128 runs (163 atoms): 181 to 1,067 s each on 16 vCPUs (AMD EPYC, Intel Xeon).", "HSE06 single point in our DFT code, 4 runs (163 atoms): 485 to 1,467 s each on 16 vCPUs (AMD EPYC, Intel Xeon)."]}